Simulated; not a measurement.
{"formula": "V2Se9", "space_group": "C2/c", "property": "a calculation that gave no result", "of": {"calculation": "a core-hole calculation", "settings": {"element": "V", "functional": "hse06"}}, "method": {"name": "a core-hole calculation in HSE06, for the crystal as relaxed in r²SCAN+rVV10", "program": "dft"}, "notes": ["The remaining notes are on the crystal's structure and ground state.", "Without a U, the gap in r²SCAN+rVV10 of a compound with moments on an open d shell can be several times too narrow.", "r²SCAN+rVV10 can choose the wrong magnetic order, or give one to a crystal that really has none."], "structure": {"cell": {"a": 10.705, "b": 12.462, "c": 8.146, "beta": 94.73}, "sites": [["V", "8f", 0.1261, 0.2328, 0.4117], ["Se", "4e", 0, 0.0852, 0.25], ["Se", "8f", 0.0599, 0.1512, 0.9609], ["Se", "8f", 0.1011, 0.3109, 0.1093], ["Se", "8f", 0.1658, 0.341, 0.676], ["Se", "8f", 0.2396, 0.4139, 0.4441]], "relaxed_in": "r²SCAN+rVV10", "starting_structure": "a calculated one from the Materials Project"}, "ground_state": {"method": "r²SCAN+rVV10", "program": "dft", "energy_above_hull_meV_per_atom": 0, "magnetic_order": "antiferromagnetic"}, "notes_on_the_results": {"notes": ["The DFT code gave no binding energy, since with the hole the supercell's moments or occupations changed by more than it allows for a hole."]}, "run_times": {"this_calculation": ["HSE06 single point (44 atoms, 8 k-points, spin-polarised): 2.4 min on 16 vCPUs (AMD EPYC).", "PBEsol+U DFPT permittivity and Born charges with their ground state (44 atoms, 36 k-points, further k-points of its own for the field's response, spin-polarised): 8.2 min on 16 vCPUs (AMD EPYC).", "pydefect, image-charge correction: 2 s on 4 vCPUs (AMD EPYC).", "HSE06 ΔSCF core-level binding energy from a ground state and a core-hole run, with its final state rejected (88 atoms, 4 k-points, spin-polarised): 5.4 h on 32 vCPUs (Intel Xeon).", "Together these used 175 vCPU-hours."]}}